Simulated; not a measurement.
{"formula": "Sr2CeTaO6", "space_group": "P2_1/c", "property": "magnetic ground state among collinear orders", "method": {"name": "r²SCAN+U (U = 1 eV on Ce)", "program": "dft", "known_error": "On oxides and halides of Ce and uranium we have tested it on only two measured magnets, which are too few to give its error."}, "notes": ["The moments are spins alone, and a site's is that within a sphere whose radius is about 0.4 of its atom's shortest bond.", "The values with spin–orbit coupling rest on a further run, with no atom moved and the spins started along c. All the others leave it out. A small change in Ce's spin doesn't show that the coupling matters little.", "The electrons with a U may settle in several states, and this is the lowest that a search found in this cell. The moment on Ce is the spin alone, without the orbital moment, which opposes the spin and is usually larger.", "In our tests on UO₂, CeO₂ and CeF₃, the gap in r²SCAN+U was about 1 to 3 eV too narrow (against the measured gaps in Chen and Kaltsoyannis, J. Phys. Chem. C 126, 11426, 2022; Lukens et al., Chemical Science, 2023; and Itoh et al., Journal of Luminescence, 2009)."], "caution": "Some of these results are doubtful; see the notes after them.", "structure": {"cell": {"a": 5.877, "b": 6.034, "c": 10.221, "beta": 124.8}, "sites": [["Sr", "4e", 0.2604, 0.0452, 0.7482], ["Ce", "2a", 0, 0, 0], ["Ta", "2d", 0.5, 0, 0.5], ["O", "4e", 0.1766, 0.0375, 0.2731], ["O", "4e", 0.2732, 0.6852, 0.047], ["O", "4e", 0.3764, 0.2278, 0.0568]], "relaxed_in": "r²SCAN+U (U = 1 eV on Ce)", "starting_structure": "a calculated one from the Alexandria database"}, "values": {"magnetic_order": "ferromagnetic", "kind_of_order_is_decided_in_this_method": false, "net_moment_μB_per_formula_unit": 1.0, "magnetisation_T": 0.078, "site_moments_μB": {"Ce": 0.93}, "with_spin_orbit": {"sizes_of_spin_moments_μB": {"Ce": 0.92}, "net_spin_moment_μB_per_formula_unit": 0.99}, "without_it_on_the_same_k_points": {"sizes_of_spin_moments_μB": {"Ce": 0.93}, "net_spin_moment_μB_per_formula_unit": 1.0}}, "ground_state": {"method": "r²SCAN+U", "program": "dft", "energy_above_hull_meV_per_atom": 0}, "notes_on_the_results": {"notes": ["The lowest orders that were compared lie within 1 meV per magnetic atom of each other, so in this method the crystal would order only below about 10 K, if at all, unless other pairs of spins couple more strongly.", "The magnetic order is undecided, since the lowest states are too close to rank with confidence. One of them has opposed spins and no net moment, and the values are for another.", "This is the lowest state found from nine collinear starts. With the full k-points, and relaxed only where that promised a gain, the best other state, in which the share of Ce–Ce pairs that are opposed is all at 5.88 Å, half at 5.93 Å and none at 6.03 Å, lies within 0.1 meV per Ce of it. The gap depends on the order: in r²SCAN+U and on the same k-points, another state, with opposed spins and no net moment, has a gap that is 0.05 eV wider."]}}